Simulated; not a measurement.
{"material": "amorphous Fe₅₇B₂₀Hf₁₃Co₁₀", "nominal_atomic_percent": {"B": 20.0, "Co": 10.0, "Fe": 57.0, "Hf": 13.0}, "how_its_cells_were_made": "The learned potential PET-OMat-S 1.0 cooled 4 melts of about 100 atoms (starting temperature 3400 to 4000 K) at 95 to 110 K/ps, with its pressure corrected to DFT's, to 45% of their starting temperature, and then to 300 K in a few ps. VASP, in r²SCAN at one k-point, with collinear spin from a ferromagnetic start, then relaxed each glass's atoms and volume at 0 K. So fast a quench leaves more disorder than a real glass has, and the composition may really crystallise or unmix.", "cell": "Number 2 of 2. One cell's values scatter about the glass's.", "atoms_in_the_cell": {"B": 20, "Co": 10, "Fe": 57, "Hf": 13}, "structure": {"method": "A learned potential's quench, relaxed in r²SCAN by VASP.", "cubic_cell_side_angstrom": 10.508, "positions_angstrom": {"B": [[0.58, 4.98, 0.27], [7.13, 8.56, 0.72], [10.49, 6.95, 2.69], [0.97, 7.46, 7.4], [7.02, 9.01, 2.43], [1.45, 1.83, 9.49], [2.99, 0.13, 6.56], [2.56, 5.26, 3.19], [6.51, 4.52, 2.26], [0.07, 0.1, 3.64], [7.0, 0.81, 7.71], [3.67, 10.39, 0.14], [5.93, 7.61, 10.21], [7.75, 1.53, 3.38], [8.3, 9.28, 5.57], [7.25, 4.86, 5.74], [5.17, 6.59, 6.51], [4.45, 10.06, 5.66], [3.94, 4.97, 10.49], [5.58, 8.52, 3.25]], "Co": [[5.21, 8.12, 5.17], [8.36, 3.39, 2.47], [8.5, 3.48, 8.91], [8.23, 1.12, 9.5], [8.69, 7.81, 2.01], [4.83, 0.09, 8.07], [9.87, 8.21, 8.71], [5.55, 0.9, 0.09], [2.27, 5.85, 7.51], [4.91, 3.29, 0.7]], "Fe": [[6.12, 2.39, 8.85], [1.82, 7.74, 3.55], [0.87, 9.62, 7.28], [8.57, 10.19, 3.46], [0.38, 9.12, 1.94], [2.51, 10.51, 8.75], [10.32, 7.02, 0.47], [6.95, 3.23, 4.46], [1.38, 1.46, 5.6], [4.03, 7.06, 0.54], [7.36, 6.97, 6.17], [5.34, 4.55, 6.32], [7.79, 0.95, 5.55], [9.96, 10.4, 5.58], [1.71, 1.11, 2.97], [2.76, 9.08, 1.6], [7.99, 7.36, 9.71], [3.63, 5.93, 5.01], [5.2, 9.2, 1.3], [9.17, 4.58, 6.24], [9.63, 7.81, 6.45], [5.91, 5.81, 4.25], [5.88, 0.31, 3.95], [4.33, 8.85, 9.52], [10.35, 3.03, 10.22], [3.76, 9.5, 3.69], [1.78, 6.37, 1.63], [5.97, 7.93, 7.92], [0.02, 0.17, 9.53], [9.02, 9.41, 0.18], [0.22, 4.59, 2.46], [6.42, 9.71, 6.45], [3.43, 1.15, 4.6], [4.01, 7.25, 3.0], [7.32, 2.9, 0.35], [4.2, 3.96, 8.63], [1.62, 9.74, 4.81], [5.95, 5.36, 0.09], [1.8, 0.61, 0.62], [3.13, 3.87, 6.28], [6.73, 9.71, 9.43], [8.64, 9.9, 7.69], [2.6, 1.93, 7.52], [3.95, 1.06, 1.92], [7.54, 2.99, 6.85], [3.62, 1.87, 9.77], [6.41, 6.86, 1.97], [7.31, 0.26, 1.43], [4.37, 5.23, 2.02], [6.16, 2.19, 2.3], [1.75, 3.72, 8.78], [7.39, 8.12, 4.18], [4.36, 6.37, 8.71], [0.88, 3.76, 6.43], [1.76, 3.51, 4.12], [9.99, 8.37, 4.17], [2.24, 5.72, 9.84]], "Hf": [[6.96, 5.36, 8.24], [9.74, 2.56, 4.46], [3.28, 8.23, 6.87], [2.26, 3.39, 1.17], [1.7, 8.28, 9.73], [10.08, 1.9, 7.58], [8.51, 5.69, 3.76], [0.86, 6.04, 5.21], [9.73, 1.34, 1.6], [4.37, 3.43, 3.76], [5.18, 1.88, 6.34], [10.23, 5.58, 8.44], [8.6, 5.17, 0.67]]}}, "density": {"method": "The volume that VASP's r²SCAN gave after the learned potential's quench.", "known_error": "Against 31 measured amorphous metals it was 3% high on average, and its root-mean-square error in a change was 9%.", "g_per_cm3": 9.03}}